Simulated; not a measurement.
{"formula": "BaNb3O7N", "space_group": "Cm", "property": "effective masses", "method": {"name": "r²SCAN without spin–orbit coupling or phonons, as the bare bands' conductivity masses, averaged over each edge's carriers at 300 K", "program": "The DFT code and BoltzTraP2 26.3.1", "known_error": "In our tests against HSE06 with spin–orbit coupling, r²SCAN's mean masses were 8% off for the electrons of 12 semiconductors and 13% off for the holes of nine, which were mostly too light."}, "notes": ["A carrier's mass is the harmonic mean over directions.", "The distance to the next band is the least at one k-point, among the states within 0.1 eV of the edge.", "Values are capped at 50 mₑ. A heavier mass is only rough, and the interpolation's noise can make it far too light.", "The remaining notes are on the crystal's structure and ground state.", "The gap in r²SCAN is typically 20 to 30% too narrow, by our tests."], "caution": "The crystal's structure or ground state is in some doubt; see the notes after the results.", "structure": {"cell": {"a": 20.874, "b": 3.834, "c": 8.97, "beta": 91.07}, "sites": [["Ba", "2a", 0, 0, 0], ["Ba", "2a", 0.036, 0, 0.5052], ["Nb", "2a", 0.2568, 0, 0.9912], ["Nb", "2a", 0.384, 0, 0.3087], ["Nb", "2a", 0.3892, 0, 0.6798], ["Nb", "2a", 0.6476, 0, 0.193], ["Nb", "2a", 0.6493, 0, 0.8138], ["Nb", "2a", 0.7759, 0, 0.5043], ["O", "2a", 0.1662, 0, 0.1679], ["O", "2a", 0.303, 0, 0.503], ["O", "2a", 0.3083, 0, 0.1646], ["O", "2a", 0.3148, 0, 0.8473], ["O", "2a", 0.4479, 0, 0.1756], ["O", "2a", 0.453, 0, 0.8198], ["O", "2a", 0.5815, 0, 0.6849], ["O", "2a", 0.5819, 0, 0.3195], ["O", "2a", 0.5958, 0, 0.0066], ["O", "2a", 0.7195, 0, 0.6536], ["O", "2a", 0.7199, 0, 0.3461], ["O", "2a", 0.7289, 0, 0.0124], ["O", "2a", 0.8607, 0, 0.343], ["O", "2a", 0.8608, 0, 0.6594], ["N", "2a", 0.1726, 0, 0.8495], ["N", "2a", 0.4362, 0, 0.4995]], "relaxed_in": "r²SCAN", "starting_structure": "a calculated one from the Materials Project"}, "values": {"electron_mass_mₑ": 0.84, "electron_masses_by_direction_mₑ": {"along b": 0.38, "along c": 1.1, "along a": "over 50"}, "electron_density_of_states_mass_mₑ": 1.8, "effective_density_of_conduction_states_at_300_K_per_cm3": 6e+19, "conduction_bottom_at": "Γ", "distance_to_the_next_conduction_band_eV": 0.27, "hole_mass_mₑ": 2.4, "hole_masses_by_direction_mₑ": {"along b": 0.79, "at 8° from a": "over 50", "at 8° from the normal to the ab plane": "over 50"}, "hole_density_of_states_mass_mₑ": 6.0, "effective_density_of_valence_states_at_300_K_per_cm3": 3.7e+20, "valence_top_at": "Γ", "distance_to_the_next_valence_band_eV": 0.55}, "ground_state": {"method": "r²SCAN", "program": "dft", "energy_above_hull_meV_per_atom": 90, "magnetic_order": "none"}, "notes_on_the_results": {"notes": ["Electrons, whose edge lies at Γ: 0.38 mₑ along b, 1.08 along c and 890 along a, with a harmonic mean of 0.84. Their density-of-states mass, with all bands and valleys, is 1.78 mₑ. At the edge's own wavevector, the next band lies 0.32 eV higher. Among the states within 0.1 eV of the edge, that vertical distance falls to about 0.27 eV.", "Holes, whose edge lies at Γ: 0.79 mₑ along b, 720 at 8° from a and 820 at 8° from the normal to the ab plane, with a harmonic mean of 2.37. Their density-of-states mass, with all bands and valleys, is 5.97 mₑ. At the edge's own wavevector, the next band lies 0.85 eV lower. Among the states within 0.1 eV of the edge, that vertical distance falls to about 0.55 eV.", "The remaining notes are on the crystal's structure and ground state.", "Another structure of this formula, one from the Materials Project in space group Cm too but with its atoms arranged differently, lies 5 meV per atom below the crystal."]}, "run_times": {"this_property": ["r²SCAN single point with band energies, 5 runs (24 atoms, 36 k-points): from 16 s (bands at 46 k-points) to 52 s (bands at 320 k-points) on 16 vCPUs (AMD EPYC), summing to 3.0 min.", "BoltzTraP2, band interpolation and Boltzmann transport (24 atoms, 4 bands, 429 irreducible k-points): 3 s on 4 vCPUs (AMD EPYC).", "Together these used 48 vCPU-minutes."]}}